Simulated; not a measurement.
{"formula": "EuBi2", "space_group": "Cmcm", "property": "Bader charges", "method": {"name": "r²SCAN+rVV10, with Bader's analysis of the density", "program": "our DFT code", "known_error": "In our tests on over 100 crystals, our DFT code's and VASP's mean charges of an element differed by 0.01 e in the median, and by about 0.3 e at most, in perchlorates, where our DFT code's match a calculation with all the electrons."}, "notes": ["Sites are numbered by element in the order of the structure's list, and are given only where an element's atoms differ by 0.05 e or more.", "A Bader charge is not an oxidation state: in a salt it's usually smaller, and in an alloy it also counts how the atoms share the space.", "Our own script averages the atoms' charges, and gives any maximum of the density on a bond between two like atoms of a non-metal or metalloid to those atoms.", "Electrons between the atoms, as in an electride, count as an atom's unless the density has a maximum there.", "The values leave out spin–orbit coupling.", "The remaining notes are on the crystal's structure and ground state.", "r²SCAN can make the volume of a compound of divalent Eu 5% too small."], "caution": "The crystal's structure or ground state is in some doubt; see the notes after the results.", "values": {"mean_charges_e": {"Eu": 1.25, "Bi": -0.63}, "charges_of_unlike_sites_e": {"Bi1": -0.73, "Bi2": -0.52}, "mean_basin_volumes_Å3": {"Eu": 21.7, "Bi": 35.9}}, "structure": {"cell": {"a": 4.764, "b": 17.229, "c": 4.556}, "sites": [["Eu", "4c", 0, 0.1009, 0.25], ["Bi", "4c", 0, 0.436, 0.25], ["Bi", "4c", 0, 0.7459, 0.25]], "relaxed_in": "r²SCAN+rVV10", "starting_structure": "a calculated one from the Materials Project"}, "ground_state": {"method": "r²SCAN+rVV10", "program": "our DFT code", "energy_above_hull_meV_per_atom": 0, "magnetic_order": "antiferromagnetic"}, "notes_on_the_results": {"notes": ["The remaining notes are on the crystal's structure and ground state.", "r²SCAN puts europium's filled 4f states too high, which often closes a gap. In that functional the crystal's electrons nearly fill whole bands, so the real one may well be a semiconductor.", "r²SCAN+rVV10 can choose the wrong magnetic order in a metal."]}, "run_times": {"this_property": ["Our DFT code, r²SCAN+rVV10 single point with Bader charges (12 atoms, 288 k-points, spin-polarised): 82 s on 16 vCPUs (AMD EPYC)."]}}